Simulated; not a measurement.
{"formula": "Zr3Co2Rh", "space_group": "P4/mmm", "property": "magnetic moments under pressure", "method": {"name": "r²SCAN, from cells of slightly less and more volume with the shape and atoms relaxed, at 0 K", "program": "dft", "known_error": "In our tests of r²SCAN on three strongly magnetic metals, the net moment's fall with pressure was within 12% of the measured one in two of them, but three times too small in YFe₂, and in 29 crystals whose d ln m/d ln V was 1 or more, another meta-GGA found no magnetic order in half, and typically differed by a factor of two in the rest."}, "notes": ["The remaining notes are on the crystal's structure and ground state.", "r²SCAN puts the magnetic metals Cr, Fe and Co too low in energy beside many of their compounds, so one that has been made can seem unstable, most of all where that element is among its competing phases.", "r²SCAN can give a metal moments that are too large, or that the real one lacks, and can choose the wrong order."], "structure": {"cell": {"a": 3.247, "c": 9.642}, "sites": [["Zr", "1a", 0, 0, 0], ["Zr", "2g", 0, 0, 0.3287], ["Co", "2h", 0.5, 0.5, 0.1675], ["Rh", "1d", 0.5, 0.5, 0.5]], "relaxed_in": "r²SCAN", "starting_structure": "a calculated one from the Alexandria database"}, "values": {"log_moment_slope_with_log_volume": 1.43, "hydrostatic_bulk_modulus_GPa": 148}, "ground_state": {"method": "r²SCAN", "program": "dft", "energy_above_hull_meV_per_atom": 17, "magnetic_order": "ferromagnetic"}, "notes_on_the_results": {"notes": ["With 2% less and more volume (steps of 0.02 in ln V), and the shape and atoms relaxed, in the same magnetic order, the pressure changes by +3.08 and −2.84 GPa, which is a bulk modulus of 148 GPa. Each 1% of volume changes a by 0.33% and c by 0.33%.", "The integral of the spin density's size, which is 0.68 μB per atom, changes by −2.83% when squeezed and by +2.88% when stretched, so d ln m/d ln V is 1.43. The net moment doesn't change."]}, "run_times": {"this_property": ["r²SCAN relaxation in a fixed cell, 5 runs (6 atoms, 864 k-points, spin-polarised): from 16 s (1 step) to 35 s (3 steps) on 16 vCPUs (Intel Xeon), summing to 1.9 min."]}}